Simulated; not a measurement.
{"formula": "YbPdIn2", "space_group": "Cmcm", "property": "surface energy and work function", "of": {"face": "(0 0 1)", "termination": "In, with YbPd at 1.54 Å beneath it as cut"}, "method": {"name": "r²SCAN on a slab", "program": "dft", "known_error": "In our r²SCAN tests, work functions were 0.2 eV too low on average and up to 0.7 (37 faces of 16 crystals), and five elements' mean surface energies within 21% of measurement; compounds' are untested."}, "notes": ["The surface stress is rough: in our test on one face of a metal, it went from 0.8 to 1.9 N/m with the mesh and the thickness.", "The slab is bare and stoichiometric. A learned potential (PET-OMat) chose its cut and starting positions, from which r²SCAN relaxed it. A reconstruction may have been missed, and no other thickness was tried.", "The values leave out spin–orbit coupling.", "The remaining notes are on the crystal's structure and ground state.", "r²SCAN binds trivalent Yb too weakly, by about 0.6 eV for each Yb atom beyond its usual error, and divalent YbCl₂ by 0.4, in our tests against measurement. It also puts Yb's filled 4f levels too high, which narrows the gap of a compound of divalent Yb or closes it."], "caution": "The crystal's structure or ground state is in some doubt; see the notes after the results.", "values": {"surface_energy_J_per_m2": 1.14, "work_function_eV": 4.15, "tensile_surface_stress_averaged_over_directions_N_per_m": 1.2, "outer_atoms_move_out_from_slab_middle_A": {"In": -0.05}}, "structure": {"cell": {"a": 4.442, "b": 10.342, "c": 7.767}, "sites": [["Yb", "4c", 0, 0.0681, 0.25], ["Pd", "4c", 0, 0.784, 0.25], ["In", "8f", 0, 0.3576, 0.0519]], "relaxed_in": "r²SCAN", "starting_structure": "a calculated one from the Materials Project", "slab": {"atoms": 16, "thickness_A": 15.5, "surface_cell": {"a": 4.44, "b": 5.63, "gamma": 66.8}}}, "ground_state": {"method": "r²SCAN", "program": "dft", "energy_above_hull_meV_per_atom": 0, "magnetic_order": "none"}, "notes_on_the_results": {"notes": ["The cut breaks 17.4 Yb–In (3.32 Å), 13.1 In–In (3.05 to 3.25 Å) and 8.7 Pd–In (2.76 Å) bonds per nm², for the two new faces together.", "The remaining notes are on the crystal's structure and ground state.", "Learned potentials relaxed some other structures of this formula and put them higher, and DFT didn't calculate them, so one may still be lower.", "Spin–orbit coupling takes the ground state's density of states at the Fermi level from 0.73 to 1.71 per eV per atom. So large a change may come from a sharp peak, and is then unreliable."]}, "run_times": {"this_property": ["The learned potential PET-OMat, first guess at the structure, which DFT may not use (8 atoms): 8 s on 4 vCPUs (AMD EPYC).", "The learned potential PET-OMat, screening and relaxations of candidate slabs, 4 runs (at most 112 atoms): from 29 s (1 face) to 3.0 min (14 faces) on 16 vCPUs (AMD EPYC), summing to 4.8 min.", "r²SCAN relaxation in a fixed cell, 4 runs (cell with vacuum): from 28 s (16 atoms, 81 k-points, 4 steps) to 55 s (40 atoms, 20 k-points, 5 steps) on 16 vCPUs (AMD EPYC), summing to 2.4 min.", "r²SCAN single point, 7 runs: from 15 s (8 atoms, 1,183 k-points) to 61 s (40 atoms, 42 k-points, cell with vacuum) on 16 vCPUs (AMD EPYC), summing to 3.5 min.", "Together these used 2.9 vCPU-hours.", "These runs were for 4 cuts of its faces together."]}}